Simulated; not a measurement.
{"formula": "CaRh2B2N", "space_group": "I4/mmm", "property": "orbital make-up of the electronic states", "method": {"name": "r²SCAN, with Löwdin's projections of the states", "program": "our DFT code", "known_error": "In our tests on 61 crystals, our DFT code and VASP agreed within 0.05 eV on a centre and 1 point on a share nine times in ten, but another choice of orbitals often changes a share by 10 to 60% of itself, and typically moves a centre by 0.1 eV, or by 0.3 for an early metal's d and 0.7 for a metal's p."}, "notes": ["Our DFT code projects the states on free atoms' orbitals, made orthogonal by Löwdin's method, and our own script averages over energy, so counts and shares are approximate.", "A shell's centre is the mean energy of the middle 80% of its filled states, over all its element's atoms, and its marks are the means around their 10% and 90% points. Its count includes its share of the bonds, so a formally empty shell has one too.", "Energies are from the Fermi level, and states are counted down to −12 eV. A shell may have gaps between its marks, so its centre is a mean and needn't be a level. Weight in a distant band can pull a mark far out, and the centre too.", "Densities of states are of both spins, and are converged to about 5%, except beside narrow peaks and in dips. Those at the Fermi level are averaged over about 0.1 eV, so beside a steep edge they take in its tail.", "The rest of the states lies in shells that aren't named, such as most elements' outer s, or in no orbital, as between the atoms. Most metals' empty p shells aren't projected on, so their neighbours' counts and shares take in part of that weight.", "The empty d shell of Ca is projected on for the shares, and not for the counts.", "The d shell of Ca is wide enough to take in part of the neighbours' states, so its weight at the Fermi level can be too high."], "caution": "Some of these results are doubtful; see the notes after them.", "structure": {"cell": {"a": 3.774, "c": 10.141}, "sites": [["Ca", "2a", 0, 0, 0], ["Rh", "4d", 0, 0.5, 0.25], ["B", "4e", 0, 0, 0.3595], ["N", "2b", 0, 0, 0.5]], "relaxed_in": "r²SCAN", "starting_structure": "a calculated one, made by putting other elements into a structure from the Materials Project or the Crystallography Open Database and relaxing it with the learned potential PET-OMat"}, "values": {"filled_shells": {"Rh 4d": {"electrons_per_atom": 8.3, "centre_eV": -2.55, "lower_mark_eV": -5.6, "upper_mark_eV": -0.7}, "B 2p": {"electrons_per_atom": 2.2, "centre_eV": -4.71, "lower_mark_eV": -6.7, "upper_mark_eV": -1.6}, "N 2p": {"electrons_per_atom": 4.3, "centre_eV": -5.44, "lower_mark_eV": -10.1, "upper_mark_eV": -1.2}}, "states_at_the_fermi_level_per_eV_per_atom": 0.25, "mean_states_per_eV_per_atom_in_ranges_from_the_fermi_level": {"−1.5 to 0 eV": 0.74, "−0.3 to 0 eV": 0.28, "0 to 0.3 eV": 0.22, "0 to 1.5 eV": 0.16}, "shares_at_the_fermi_level_percent": {"Rh 4d": 57, "B 2p": 20, "N 2p": 6, "Ca 3d": 5, "the rest": 11}, "states_at_the_fermi_level_per_eV_per_atom_of_its_element": {"Ca 3d": 0.079, "Rh 4d": 0.43, "B 2p": 0.15, "N 2p": 0.093}}, "ground_state": {"method": "r²SCAN", "program": "our DFT code", "energy_above_hull_meV_per_atom": 21, "magnetic_order": "none"}, "notes_on_the_results": {"notes": ["What a shell has below the lowest energy that is counted, as in the 2s bands of N, O and F, is left out, so its count can be short. That limit may run through a band here, so the marks and centres of N 2p may depend on it.", "Within 1.5 eV of the Fermi level the density of states, per eV and atom and averaged over about 0.1 eV, is highest (1.04) at −1.30 eV. Within 1.5 eV of the Fermi level it is lowest (0.11) at +1.10 eV."]}, "run_times": {"this_property": ["Our DFT code, r²SCAN single point with density of states, 2 runs (6 atoms, 10×10×10 k-mesh, 19×19×19 k-mesh for the density of states): 8 to 13 s each on 16 vCPUs (AMD EPYC).", "Of these, the runs added for the analysis of the shells (methods run: r²SCAN) used 3.5 vCPU-minutes.", "Of these, the runs added for the analysis of the Fermi level (methods run: r²SCAN) used 2.1 vCPU-minutes.", "A calculation may also rest on runs that weren't added for it."]}}